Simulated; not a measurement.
{"formula": "Ag2S", "space_group": "P2_12_12_1", "property": "plasma frequency and Fermi velocity", "method": {"name": "r²SCAN", "program": "The DFT code and BoltzTraP2 26.3.1", "known_error": "In our tests on 28 metals, its plasma frequencies missed the measured ones by 13% in the median and were mostly too high, most of all in the magnets Fe and FeSn, at 1.7 and 2.6 times the measured."}, "notes": ["The remaining notes are on the crystal's structure and ground state.", "A real form can lie above another if it is made at high pressure or temperature. DFT can also misrank two forms, as r²SCAN puts rutile above anatase, and hcp Co above bcc.", "r²SCAN puts Cu's and Ag's filled d levels too high, so such a compound's gap is typically 0.6 to 1.1 eV too narrow, and can close."], "caution": "Some of these results are doubtful; see the notes after them.", "values": {"plasma_frequency_eV": null, "rms_fermi_velocity_1e5_m_per_s": null, "resistivity_times_mean_free_path_1e-16_ohm_m2": null}, "structure": {"cell": {"a": 4.327, "b": 6.922, "c": 7.329}, "sites": [["Ag", "4a", 0.0104, 0.2264, 0.3576], ["Ag", "4a", 0.1538, 0.6115, 0.5451], ["S", "4a", 0.122, 0.9961, 0.6562]], "relaxed_in": "r²SCAN", "starting_structure": "a calculated one from the Materials Project"}, "ground_state": {"method": "r²SCAN", "program": "dft", "energy_above_hull_meV_per_atom": 21, "magnetic_order": "none"}, "notes_on_the_results": {"notes": ["BoltzTraP2 interpolated the bands from 2850 irreducible k-points. The sums over the Fermi surface are at 300 K, without spin–orbit coupling. The plasma frequency is Drude's, unscreened. All electrons are taken to have one mean free path λ, which isn't calculated. Correlations that make electrons heavier are left out. The figures below failed a check, so they are only a guide, and aren't given as values.", "The plasma frequency is 0.37 eV along c, 0.27 along a and 0.26 along b, with a root mean square of 0.30. The root-mean-square velocity is 2.12 × 10⁵ m/s.", "The resistivity times λ is 825 × 10⁻¹⁶ Ω m² along c, 1700 along a and 2000 along b, with a harmonic mean of 1300. A product of over 999 isn't given as a value, since it is only rough, and the k-mesh's noise can make it far too low.", "With under 0.02 states per eV and atom at the Fermi level the sums are unsure, since the k-meshes may miss or misjudge such small pockets of carriers.", "The remaining notes are on the crystal's structure and ground state.", "The crystal lies 21 meV per atom above another structure of this formula, one from the Materials Project in space group Cmcm."]}, "run_times": {"this_property": ["r²SCAN single point with band energies, 12 runs (12 atoms, 224 k-points): from 14 s (bands at 69 k-points) to 61 s (bands at 950 k-points) on 16 vCPUs (AMD EPYC), summing to 6.5 min.", "BoltzTraP2, band interpolation and Boltzmann transport, 5 runs (12 atoms, 3 bands): from 2 s (69 irreducible k-points) to 40 s (2,850 irreducible k-points) on 4 vCPUs (AMD EPYC), summing to 50 s.", "Together these used 1.8 vCPU-hours."]}}